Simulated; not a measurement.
{"formula": "C8H20Cl4N2Pb", "space_group": "P2_1/c", "property": "effective masses", "method": {"name": "r²SCAN+rVV10 without spin–orbit coupling or phonons, as the bare bands' conductivity masses, averaged over each edge's carriers at 300 K", "program": "The DFT code and BoltzTraP2 26.3.1", "known_error": "Without spin–orbit coupling, masses in compounds of Tl, Pb, Bi, Po or At can be far off, and in our tests on two lead chalcogenides were about four times the measured ones or more."}, "notes": ["The layers lie in the bc plane.", "A carrier's mass is the harmonic mean over directions.", "The distance to the next band is the least at one k-point, among the states within 0.1 eV of the edge.", "Spin–orbit coupling on its heavy atoms can change the masses markedly.", "Values are capped at 50 mₑ. A heavier mass is only rough, and the interpolation's noise can make it far too light.", "Coordinates of k are in the reciprocal axes of the conventional cell.", "The remaining notes are on the crystal's structure and ground state.", "Without spin–orbit coupling, the gap in r²SCAN+rVV10 of a halide of Tl or Pb is typically about 10% too narrow.", "With spin–orbit coupling a gap in r²SCAN+rVV10 is usually too narrow, so it needn't be nearer the real one than the gap without."], "values": {"electron_mass_mₑ": 0.63, "electron_masses_by_direction_mₑ": {"along b": 0.4, "along c": 0.44, "normal to the bc plane": "over 50"}, "electron_mass_within_layers_mₑ": 0.42, "electron_density_of_states_mass_mₑ": 1.2, "effective_density_of_conduction_states_at_300_K_per_cm3": 3.3e+19, "conduction_bottom_at": "Γ", "distance_to_the_next_conduction_band_eV": 0.17, "hole_mass_mₑ": 0.7, "hole_masses_by_direction_mₑ": {"along c": 0.47, "along b": 0.47, "normal to the bc plane": "over 50"}, "hole_mass_within_layers_mₑ": 0.47, "hole_density_of_states_mass_mₑ": 1.2, "effective_density_of_valence_states_at_300_K_per_cm3": 3.4e+19, "valence_top_at": "zone-boundary point k = (0.5, 0, 0)", "distance_to_the_next_valence_band_eV": 0.86}, "structure": {"cell": {"a": 12.918, "b": 7.61, "c": 8.031, "beta": 107.19}, "sites": [["N", "4e", 0.1915, 0.0264, 0.5289], ["H", "4e", 0.1252, 0.5235, 0.059], ["H", "4e", 0.178, 0.0255, 0.3956], ["H", "4e", 0.2014, 0.157, 0.5683], ["H", "4e", 0.2682, 0.7165, 0.0946], ["H", "4e", 0.3298, 0.618, 0.4059], ["H", "4e", 0.3404, 0.1006, 0.8361], ["H", "4e", 0.3945, 0.1088, 0.5394], ["H", "4e", 0.4118, 0.6057, 0.9652], ["H", "4e", 0.481, 0.7075, 0.2789], ["H", "4e", 0.4739, 0.5117, 0.6758], ["Pb", "2a", 0, 0, 0], ["C", "4e", 0.2898, 0.5778, 0.1153], ["C", "4e", 0.3492, 0.5379, 0.307], ["C", "4e", 0.3933, 0.5314, 0.0687], ["C", "4e", 0.4562, 0.57, 0.2614], ["Cl", "4e", 0.0433, 0.6917, 0.2179], ["Cl", "4e", 0.2253, 0.0748, 0.1506]], "relaxed_in": "r²SCAN+rVV10", "starting_structure": "a measured one from the Crystallography Open Database"}, "ground_state": {"method": "r²SCAN+rVV10", "program": "dft", "energy_above_hull_meV_per_atom": 116, "magnetic_order": "none"}, "notes_on_the_results": {"notes": ["The conduction band comes within 0.02 eV of its bottom at the zone-boundary point k = (0.5, 0, 0) too.", "Electrons, whose edge lies at Γ: 0.40 mₑ along b, 0.44 along c and 3100 normal to the bc plane, with a harmonic mean of 0.63. Within the layers the mass runs from 0.40 mₑ along b to 0.44 along c, with a harmonic mean of 0.42. Their band comes within 0.02 eV of that edge at the zone-boundary point k = (0.5, 0, 0), where the gap counts as direct. Their density-of-states mass, with all bands and valleys, is 1.20 mₑ. At the edge's own wavevector, the next band lies 0.21 eV higher. Among the states within 0.1 eV of the edge, that vertical distance falls to about 0.17 eV.", "Holes, whose edge lies at the zone-boundary point k = (0.5, 0, 0): 0.47 mₑ along c, 0.47 along b and 210 normal to the bc plane, with a harmonic mean of 0.70. Within the layers the harmonic mean is 0.47. Their density-of-states mass, with all bands and valleys, is 1.23 mₑ. At the edge's own wavevector, the next band lies 0.98 eV lower. Among the states within 0.1 eV of the edge, that vertical distance falls to about 0.86 eV."]}, "run_times": {"this_property": ["r²SCAN+rVV10 single point with band energies, 7 runs (70 atoms, 12 k-points): from 9 s (bands at 1 k-point) to 71 s (bands at 320 k-points) on 16 vCPUs (AMD EPYC), summing to 4.6 min.", "BoltzTraP2, band interpolation and Boltzmann transport (70 atoms, 3 bands, 529 irreducible k-points): 9 s on 4 vCPUs (Intel Xeon).", "Together these used 74 vCPU-minutes."]}}